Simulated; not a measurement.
{"material": "amorphous SiO₂/largely crystalline HfO₂ with an oxide layer of 75% Sc and 25% Ga", "family": "dipole layers between amorphous silica and largely crystalline hafnia", "design": {"dopant": "Ga", "codopant": "Sc", "share": 75}, "added_cations_1e14_per_cm2": {"Ga": 1.81, "Sc": 5.44}, "method": "Learned potentials made this structure. NEP89 quenched the two films, and PET-MAD relaxed them, and then, with every mass set to 25 u, melted the middle of the stack at 5000 K, held it at 3200 K for 4.5 ps, cooled it to 1400 K in 9 ps and then to 100 K, and relaxed it. r²SCAN at 500 eV (PAW, Γ point, dipole correction) then relaxed it for up to 12 steps, towards 0.12 eV/Å. Atoms tagged 0 stayed where the potentials put them, and those tagged 2 moved as one body. The undoped stacks' and crystalline oxides' values were calculated beforehand in the DFT code, with the same PAW files. A threshold shift is the vacuum step of a blank, which is the same stack with a layer of HfO₂, less this stack's.", "check_against_measurements": "This method missed its check: for six elements, differences between mean shifts were 0.32 V off, where 0.25 was allowed and predicting no change gives 0.44. That supports a large change's direction, and not its size. The other quantities are unchecked. No measured shift was compared for Ga. Measured with Sc alone, in other stacks: −0.05 V for a whole film of its oxide, with fixed charge taken out (Adachi et al., ECS Transactions 11(4), 157, 2007).", "limits": "There is no silicon channel, gate metal or fixed charge, and the layer was put at the interface by hand. The potentials have no explicit long-range electrostatics. PET-MAD's energies favour large dipoles more than r²SCAN's do, so it probably exaggerates differences between layers. The slab's free faces can set its gap. The melt's height is fixed by an assumed volume for each oxide, which the added thickness mostly repeats.", "note": "This is one small glass. Its step scatters from glass to glass by 0.6 to 1.2 V, depending on the layer, so only the mean of many is a prediction. A state's shares are as the DFT code divides it among the atoms, and another division would give other shares.", "zero_of_the_shifts": "The blank only adds HfO₂ to HfO₂, which should shift nothing, yet its vacuum step lies 0.26 ± 0.05 V from that of the stack with no layer, for an unknown cause. So the zero of these shifts is unsure by about that much, and those from the blank were mostly more negative than the measured ones. This layer's mean shift is negative from the blank and positive from the stack with no layer, so the calculation doesn't show which way it moves a threshold.", "threshold_shift_of_all_cells_V": {"mean": -0.206, "standard_error": 0.065, "cells": 125, "mean_from_the_stack_with_no_layer": 0.062}, "r2SCAN": {"vacuum_step_hafnia_less_silica_eV": -0.86, "slab_gap_eV": 4.128, "highest_filled_state_shares": {"Si": 0.0, "O": 0.95, "Hf": 0.04, "Sc": 0.0, "Ga": 0.0}, "lowest_empty_state_shares": {"Si": 0.04, "O": 0.42, "Hf": 0.53, "Sc": 0.01, "Ga": 0.01}, "threshold_shift_V": -0.756, "largest_force_left_eV_per_angstrom": 0.098, "dopants": {"Ga": {"effective_coordination_number": 3.96, "oxygen_bond_angstrom": 1.823, "share_of_its_oxygens_on_Si": 0.75, "share_of_its_oxygens_on_Hf": 0.5}, "Sc": {"effective_coordination_number": 4.69, "oxygen_bond_angstrom": 2.077, "share_of_its_oxygens_on_Si": 0.62, "share_of_its_oxygens_on_Hf": 0.38}}, "Si_O_Si_bridges": 35, "oxygens_on_one_Si": 25, "O_O_bonds": 0}, "structure_from_the_learned_potentials": {"cell_angstrom": [10.5, 10.5, 29.0], "elements": "Si O Si O O O O O O Si O O O O Si Si O Si O Si O O O O Si O Si Si O O Si O O Si Si Si O O O Si O Si O O O Si Si Si Si O O O O O O O O O O O Si Si O O Si O O Si O O O O Hf O O O O O O O O O O O Hf Hf Hf O Hf O O O O O Hf Hf O O Hf O Hf O O O Hf O O O O Hf Hf O O Hf O O O O Hf Hf O O Hf Hf O O Hf O O Hf O O O Hf Hf O O O Hf O Hf O Hf O O Sc Sc O Sc O Sc O O Sc O O Ga O O O O Ga Sc O", "tags": "11101010110010101110000110000110000010011010110111100110111000100001110011112122211211121222111221212222121122212221211121121112211112211221222211111111111111111111", "positions_angstrom": [[5.27, 7.234, 14.362], [9.772, 5.283, 14.278], [5.052, 9.579, 15.822], [9.895, 1.526, 6.315], [5.635, 5.925, 11.842], [2.95, 8.216, 5.593], [6.643, 9.279, 15.43], [3.954, 6.67, 9.017], [4.064, 6.071, 14.216], [9.367, 3.748, 14.722], [7.539, 0.433, 5.546], [5.524, 9.154, 5.518], [1.188, 6.434, 15.774], [8.316, 4.594, 7.958], [1.342, 10.232, 16.79], [4.426, 3.384, 8.84], [2.764, 4.777, 11.978], [6.958, 5.337, 8.526], [10.261, 1.082, 10.463], [0.412, 2.685, 6.858], [1.203, 8.597, 7.504], [1.874, 0.763, 8.482], [1.94, 2.366, 6.441], [7.398, 5.851, 9.978], [0.03, 9.458, 14.184], [10.326, 4.081, 6.293], [7.068, 9.426, 5.988], [8.041, 10.284, 8.587], [0.317, 2.795, 8.486], [0.109, 3.189, 15.619], [5.594, 2.36, 11.526], [9.375, 7.399, 7.538], [2.1, 6.208, 7.087], [9.219, 7.242, 5.921], [4.06, 9.236, 6.247], [2.875, 1.327, 7.292], [5.203, 0.825, 11.843], [3.12, 4.274, 8.512], [8.546, 5.795, 5.596], [10.283, 6.627, 15.017], [5.426, 8.325, 13.174], [1.636, 7.568, 6.314], [9.178, 2.823, 13.413], [5.764, 4.244, 8.487], [6.247, 6.701, 7.832], [6.649, 6.833, 11.02], [8.265, 1.59, 6.423], [5.145, 7.682, 8.587], [2.056, 4.303, 10.686], [4.554, 3.014, 10.401], [10.418, 10.05, 12.713], [0.289, 7.352, 5.388], [3.415, 0.221, 6.248], [0.027, 7.836, 13.952], [5.77, 8.027, 10.086], [9.588, 9.929, 8.252], [7.697, 7.832, 11.723], [7.145, 2.54, 11.188], [7.746, 10.065, 10.139], [7.849, 1.303, 8.002], [10.303, 8.498, 8.301], [2.657, 5.803, 8.562], [1.549, 5.547, 9.775], [7.112, 9.356, 7.62], [8.732, 4.411, 6.414], [4.313, 8.902, 7.798], [8.168, 8.371, 5.386], [0.885, 1.691, 9.513], [0.87, 8.189, 19.73], [10.36, 8.187, 9.884], [4.19, 2.051, 7.938], [7.878, 3.098, 5.922], [4.838, 2.087, 14.655], [7.776, 3.725, 20.108], [0.705, 5.492, 19.99], [1.25, 9.961, 15.176], [0.755, 4.265, 23.613], [3.735, 3.224, 19.498], [4.257, 4.265, 23.613], [0.756, 9.514, 23.613], [9.508, 1.856, 21.604], [3.968, 0.41, 19.872], [4.402, 0.151, 14.84], [7.757, 9.513, 23.612], [9.349, 0.388, 18.974], [5.868, 3.675, 19.631], [6.019, 6.871, 19.308], [4.258, 9.514, 23.613], [2.585, 4.913, 19.154], [6.007, 9.831, 21.793], [6.005, 1.858, 21.604], [9.508, 9.831, 21.792], [9.141, 9.765, 15.035], [6.053, 1.995, 18.627], [2.736, 8.502, 19.353], [2.506, 8.363, 23.184], [4.253, 7.074, 23.551], [2.338, 9.229, 17.555], [9.508, 3.114, 23.186], [2.944, 2.772, 14.761], [4.257, 5.699, 22.083], [7.759, 4.264, 23.614], [7.759, 7.072, 23.554], [4.258, 1.824, 23.56], [9.71, 7.069, 19.493], [2.506, 4.583, 21.795], [4.478, 5.557, 20.002], [4.922, 8.55, 19.491], [9.508, 4.578, 21.791], [6.007, 3.114, 23.186], [9.508, 8.363, 23.184], [7.651, 0.211, 20.045], [0.757, 7.072, 23.557], [4.258, 0.452, 22.088], [2.501, 7.109, 21.599], [6.225, 5.033, 18.168], [0.758, 1.823, 23.559], [10.321, 10.165, 17.307], [1.882, 3.03, 16.312], [8.264, 8.87, 16.826], [2.509, 1.861, 21.605], [9.15, 2.256, 18.29], [9.606, 3.866, 19.381], [2.507, 3.116, 23.188], [0.747, 0.616, 19.914], [2.951, 6.802, 18.338], [2.414, 1.683, 19.427], [6.008, 4.581, 21.795], [6.008, 7.107, 21.601], [5.861, 0.014, 19.025], [6.883, 7.542, 17.575], [2.788, 4.631, 17.121], [1.231, 3.28, 18.847], [7.758, 0.449, 22.086], [0.756, 5.701, 22.083], [9.303, 5.42, 18.229], [5.341, 2.926, 16.276], [7.757, 1.822, 23.555], [0.758, 0.451, 22.086], [7.788, 6.453, 20.081], [7.759, 5.698, 22.084], [9.51, 7.106, 21.601], [6.007, 8.364, 23.183], [2.508, 9.835, 21.796], [4.42, 8.047, 15.63], [7.154, 2.25, 16.803], [7.471, 5.735, 16.583], [6.903, 1.532, 14.911], [2.996, 6.488, 16.263], [9.121, 7.108, 16.075], [9.306, 9.077, 11.284], [6.503, 6.424, 14.992], [5.135, 3.256, 12.892], [6.166, 9.57, 11.731], [7.642, 0.188, 17.515], [2.01, 1.208, 17.263], [4.403, 4.986, 12.762], [8.116, 3.884, 15.797], [1.726, 2.772, 10.518], [5.003, 10.118, 17.309], [7.799, 10.485, 12.569], [7.59, 10.491, 14.357], [8.794, 1.699, 11.858], [8.92, 8.725, 18.749]]}, "structure_after_r2SCAN": {"cell_angstrom": [10.5, 10.5, 29.0], "elements": "Si O Si O O O O O O Si O O O O Si Si O Si O Si O O O O Si O Si Si O O Si O O Si Si Si O O O Si O Si O O O Si Si Si Si O O O O O O O O O O O Si Si O O Si O O Si O O O O Hf O O O O O O O O O O O Hf Hf Hf O Hf O O O O O Hf Hf O O Hf O Hf O O O Hf O O O O Hf Hf O O Hf O O O O Hf Hf O O Hf Hf O O Hf O O Hf O O O Hf Hf O O O Hf O Hf O Hf O O Sc Sc O Sc O Sc O O Sc O O Ga O O O O Ga Sc O", "tags": "11101010110010101110000110000110000010011010110111100110111000100001110011112122211211121222111221212222121122212221211121121112211112211221222211111111111111111111", "positions_angstrom": [[5.424, 7.258, 14.298], [9.919, 5.39, 14.162], [5.251, 9.633, 15.737], [9.895, 1.526, 6.315], [5.684, 5.951, 11.81], [2.95, 8.216, 5.593], [6.834, 9.338, 15.326], [3.954, 6.67, 9.017], [4.185, 6.124, 14.19], [9.543, 3.851, 14.614], [7.539, 0.433, 5.546], [5.524, 9.154, 5.518], [1.339, 6.527, 15.682], [8.316, 4.594, 7.958], [1.573, 10.322, 16.655], [4.426, 3.384, 8.84], [2.846, 4.759, 11.948], [6.956, 5.339, 8.521], [10.251, 1.071, 10.413], [0.412, 2.685, 6.858], [1.203, 8.597, 7.504], [1.874, 0.763, 8.482], [1.94, 2.366, 6.441], [7.426, 5.864, 9.956], [0.214, 9.555, 14.081], [10.326, 4.081, 6.293], [7.068, 9.426, 5.988], [8.041, 10.284, 8.587], [0.317, 2.795, 8.486], [0.315, 3.303, 15.469], [5.662, 2.396, 11.49], [9.375, 7.399, 7.538], [2.1, 6.208, 7.087], [9.219, 7.242, 5.921], [4.06, 9.236, 6.247], [2.875, 1.327, 7.292], [5.298, 0.87, 11.848], [3.12, 4.274, 8.512], [8.546, 5.795, 5.596], [10.45, 6.726, 14.906], [5.532, 8.354, 13.116], [1.636, 7.568, 6.314], [9.31, 2.922, 13.317], [5.764, 4.244, 8.487], [6.238, 6.695, 7.818], [6.703, 6.86, 11.003], [8.265, 1.59, 6.423], [5.148, 7.678, 8.589], [2.087, 4.301, 10.683], [4.572, 3.002, 10.39], [10.552, 10.152, 12.62], [0.289, 7.352, 5.388], [3.415, 0.221, 6.248], [0.188, 7.933, 13.838], [5.795, 8.036, 10.07], [9.588, 9.929, 8.252], [7.773, 7.853, 11.679], [7.201, 2.576, 11.11], [7.751, 10.052, 10.125], [7.849, 1.303, 8.002], [10.303, 8.498, 8.301], [2.657, 5.803, 8.562], [1.568, 5.549, 9.784], [7.112, 9.356, 7.62], [8.732, 4.411, 6.414], [4.313, 8.902, 7.798], [8.168, 8.371, 5.386], [0.896, 1.694, 9.506], [1.082, 8.261, 19.594], [10.393, 8.191, 9.875], [4.19, 2.051, 7.938], [7.878, 3.098, 5.922], [4.989, 2.121, 14.587], [7.998, 3.81, 19.997], [0.914, 5.565, 19.852], [1.458, 10.045, 15.043], [0.971, 4.355, 23.479], [3.952, 3.305, 19.386], [4.473, 4.355, 23.479], [0.972, 9.604, 23.48], [9.724, 1.946, 21.47], [4.175, 0.485, 19.743], [4.563, 0.181, 14.754], [7.973, 9.603, 23.479], [9.587, 0.471, 18.859], [6.086, 3.747, 19.522], [6.223, 6.95, 19.187], [4.474, 9.603, 23.479], [2.805, 5.004, 19.032], [6.224, 9.921, 21.66], [6.221, 1.948, 21.47], [9.724, 9.92, 21.659], [9.342, 9.872, 14.953], [6.27, 2.07, 18.53], [2.942, 8.623, 19.241], [2.722, 8.453, 23.05], [4.47, 7.163, 23.417], [2.559, 9.296, 17.406], [9.724, 3.204, 23.052], [3.114, 2.836, 14.693], [4.473, 5.788, 21.949], [7.975, 4.354, 23.48], [7.975, 7.162, 23.42], [4.474, 1.914, 23.426], [9.913, 7.152, 19.353], [2.723, 4.673, 21.661], [4.69, 5.64, 19.877], [5.128, 8.624, 19.372], [9.724, 4.668, 21.657], [6.223, 3.203, 23.053], [9.724, 8.453, 23.05], [7.884, 0.293, 19.918], [0.973, 7.162, 23.423], [4.474, 0.541, 21.954], [2.717, 7.199, 21.466], [6.445, 5.105, 18.058], [0.974, 1.913, 23.425], [10.562, 10.263, 17.199], [2.055, 3.148, 16.234], [8.456, 8.957, 16.722], [2.725, 1.951, 21.471], [9.389, 2.34, 18.175], [9.813, 3.949, 19.251], [2.723, 3.205, 23.054], [0.982, 0.7, 19.792], [3.156, 6.9, 18.258], [2.644, 1.773, 19.288], [6.224, 4.671, 21.661], [6.224, 7.196, 21.468], [6.087, 0.094, 18.919], [7.088, 7.626, 17.47], [3.002, 4.749, 17.005], [1.464, 3.363, 18.67], [7.974, 0.538, 21.952], [0.973, 5.79, 21.95], [9.494, 5.493, 18.093], [5.506, 2.972, 16.196], [7.973, 1.912, 23.422], [0.975, 0.541, 21.953], [8.0, 6.534, 19.945], [7.975, 5.788, 21.95], [9.726, 7.196, 21.468], [6.223, 8.454, 23.049], [2.724, 9.925, 21.662], [4.634, 8.096, 15.585], [7.333, 2.32, 16.69], [7.669, 5.808, 16.491], [7.069, 1.605, 14.793], [3.15, 6.619, 16.196], [9.296, 7.21, 15.962], [9.374, 9.125, 11.275], [6.67, 6.45, 14.889], [5.255, 3.308, 12.847], [6.24, 9.606, 11.694], [7.865, 0.285, 17.396], [2.24, 1.292, 17.118], [4.47, 5.011, 12.751], [8.32, 3.957, 15.716], [1.728, 2.773, 10.518], [5.228, 10.205, 17.211], [7.915, 10.517, 12.5], [7.776, 10.562, 14.286], [8.858, 1.768, 11.802], [9.139, 8.816, 18.631]]}, "run_times": ["melt and quench of 2 cells with the learned potential PET-MAD, 64 runs (164 atoms): 4,152 to 5,146 s each on 4 vCPUs (AMD EPYC).", "r²SCAN relaxation, 127 runs (164 atoms): 97 to 1,127 s each on 16 vCPUs (AMD EPYC, Intel Xeon).", "HSE06 single point, 4 runs (164 atoms): 407 to 981 s each on 16 vCPUs (AMD EPYC, Intel Xeon)."]}